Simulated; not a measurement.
{"formula": "SrZnF4", "space_group": "P2_1/c", "property": "refractive index and optical absorption", "method": {"name": "r²SCAN by independent particles, moved to HSE06's gap, without excitons, local fields, phonons or spin–orbit coupling", "program": "dft", "known_error": "In our tests on 54 crystals with direct gaps over 1.2 eV, it missed the refractive index measured below the gap by 3% on average, while Abbe numbers were about a quarter too high, and absorption near the edge was often only half the measured."}, "notes": ["The onsets rest on HSE06's gap, which is too narrow in such halides, and leave out excitons, which lower a real edge and so take back part of that error. In our tests on five, that gap lay from 1.5 eV under the measured edge of absorption to 0.3 above it.", "The remaining notes are on the crystal's structure and ground state.", "The gap of a halide in r²SCAN is typically 25 to 35% too narrow, by our tests."], "values": {"refractive_index_at_long_wavelengths": 1.48, "electronic_permittivity": 2.18, "refractive_index_at_589_nm": 1.48, "refractive_index_at_589_nm_by_polarisation": {"nearly perpendicular to the bc plane": 1.47, "along b": 1.49, "at 6° from c": 1.49}, "birefringence_at_long_wavelengths": 0.012, "birefringence_at_589_nm": 0.013, "abbe_number": 98, "onset_of_direct_absorption_at_1_per_μm_eV": 8.15, "onset_above_band_gap_eV": 1.19, "onset_of_direct_absorption_at_10_per_μm_eV": 8.64, "direct_absorption_at_589_nm_per_μm": 0, "efficiency_of_an_ideal_solar_cell_0.5_μm_thick_by_direct_absorption_percent": 0.0}, "measured": ["Measured on SrZnF4 (I41/a): refractive index 1.455 (at 589 nm).", "Measured on SrZnF4 (I41/a): refractive index 1.455 (at 589 nm, in the basal plane).", "Measured on SrZnF4 (I41/a): refractive index 1.455 (at 589 nm, mean index of uniaxial crystal)."], "structure": {"cell": {"a": 7.609, "b": 5.563, "c": 7.981, "beta": 100.82}, "sites": [["Sr", "4e", 0.1692, 0.2307, 0.406], ["Zn", "4e", 0.3352, 0.7255, 0.1999], ["F", "4e", 0.11, 0.5076, 0.1624], ["F", "4e", 0.1568, 0.5081, 0.6364], ["F", "4e", 0.3285, 0.6637, 0.9452], ["F", "4e", 0.4357, 0.101, 0.789]], "relaxed_in": "r²SCAN", "starting_structure": "a calculated one from the Alexandria database"}, "ground_state": {"method": "r²SCAN", "program": "dft", "energy_above_hull_meV_per_atom": 16, "magnetic_order": "none"}, "notes_on_the_results": {"notes": ["Every transition is moved up by 1.73 eV, which makes the least direct gap 6.97 eV, as in HSE06. That is also its band gap, to within 0.02 eV.", "The transition across r²SCAN's least direct gap, at Γ, is forbidden or nearly so: its Kane energy 2|p|²/m is under 0.01 eV. The first transition at that point whose mean Kane energy is 1 eV or more lies 1.41 eV higher.", "Direct absorption that is under 1 per μm, but can still matter in a thick piece, begins at the least direct gap of 6.97 eV.", "Some polarisation reaches 1 per μm at 7.92 eV, and at 8.32 eV all of them do, a spread of 0.39 eV. The first polarisation lies along b and the last at 31° from c, 90° apart."]}, "run_times": {"this_property": ["HSE06 single point with band energies (24 atoms, 18 k-points, bands at 7 k-points): 30 s on 16 vCPUs (Intel Xeon).", "r²SCAN single point with independent-particle optics (24 atoms, 54 k-points, 192 bands, k·p interpolation between the k-points): 2.2 min on 4 vCPUs (Intel Xeon).", "r²SCAN single point with independent-particle optics (24 atoms, 54 k-points, 1 k-point for the optics, 66 empty bands): 44 s on 4 vCPUs (Intel Xeon).", "Together these used 20 vCPU-minutes."]}}